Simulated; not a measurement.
{"formula": "BaAu2AlGe", "space_group": "P4/nmm", "property": "relaxed structure and formation energy", "method": {"name": "r²SCAN", "program": "our DFT code", "known_error": "On alloys and other crystals with few anions or none in our tests, it missed measured formation enthalpies by 0.05 eV per atom and volumes by 1.5% on average. Its competing phases and elements may have used any of our builds. Put on one zero, their energies agreed within 0.13 meV per atom in nine of ten, but about one magnetic run in fifty ended in another state."}, "notes": ["A learned potential took the relaxation's first steps, and DFT finished it. No distortion of lower symmetry was looked for, except any that an order of spins or orbitals brings, so the crystal may be unstable against one.", "The values with spin–orbit coupling rest on a further run, with no atom moved. All the others leave it out. In our tests on six compounds, our DFT code and VASP differed by 0.01 eV per atom on average in the coupling's effect on the formation energy.", "The hull is built from a list of measured and predicted phases of these elements, in the same method. Most of those were relaxed by a learned potential and then loosely by DFT, which in a few left the potential's cell as it was.", "In our tests the cohesive energies of 22 transition metals missed by 0.4 eV per atom on average, and a compound carries its elements' errors in proportion.", "The states at the Fermi level are averaged over about 0.1 eV.", "A label such as Au1 counts that element's sites, in the structure's order.", "The formation energy is relative to bcc Ba, fcc Au, fcc Al and diamond Ge.", "Our list of phases has no other structure of this formula, so none was compared."], "structure": {"origin_choice": 2, "cell": {"a": 4.579, "c": 10.793}, "sites": [["Ba", "2c", 0.25, 0.25, 0.2422], ["Au", "2a", 0.75, 0.25, 0], ["Au", "2c", 0.25, 0.25, 0.6189], ["Al", "2b", 0.75, 0.25, 0.5], ["Ge", "2c", 0.25, 0.25, 0.8693]], "relaxed_in": "r²SCAN", "before_relaxation": {"source": "a calculated one from the Open Quantum Materials Database", "space_group": "P4/nmm", "origin_choice": 2, "cell": {"a": 4.614, "c": 10.953}, "sites": [["Ba", "2c", 0.25, 0.25, 0.2441], ["Au", "2a", 0.75, 0.25, 0], ["Au", "2c", 0.25, 0.25, 0.619], ["Al", "2b", 0.75, 0.25, 0.5], ["Ge", "2c", 0.25, 0.25, 0.8706]]}}, "values": {"formation_energy_eV_per_atom": -0.606, "energy_above_hull_meV_per_atom": 62, "cohesive_energy_eV_per_atom": 3.88, "band_gap_eV": 0.0, "states_at_fermi_level_per_eV_per_atom": 0.44, "unenhanced_sommerfeld_coefficient_mJ_per_K2_per_mol_of_atoms": 1.03, "density_g_per_cm3": 9.26, "volume_Å3_per_atom": 22.63, "magnetic_order": "none", "formation_energy_with_spin_orbit_eV_per_atom": -0.625, "band_gap_with_spin_orbit_eV": 0.0, "states_at_fermi_level_with_spin_orbit_per_eV_per_atom": 0.43, "dimensions_of_bonding": 3, "is_polar": false, "nearest_neighbours_Å": {"Au–Al": 2.62, "Au–Ge": 2.69, "Ba–Ge": 3.45}, "neighbours": {"Ba": "4 Ge at 3.45 Å, 8 Au (4 at 3.48 and 4 at 3.57 Å) and 4 Al at 3.60 Å [1 more Ge at 4.03 Å]", "Au1": "4 Ge at 2.69 Å, 4 Au at 3.24 Å and 4 Ba at 3.48 Å", "Au2": "4 Al at 2.62 Å, 1 Ge at 2.70 Å and 4 Ba at 3.57 Å", "Al": "4 Au at 2.62 Å, 4 Al at 3.24 Å and 4 Ba at 3.60 Å", "Ge": "5 Au (4 at 2.69 and 1 at 2.70 Å) and 4 Ba at 3.45 Å [1 more Ba at 4.03 Å]"}, "lowest_mixture_of_other_formulas": [{"formula": "BaAu3Al2", "space_group": "Pnma", "share_of_atoms": 0.461, "formation_energy_eV_per_atom": -0.714, "structure_is_by_analogy": true}, {"formula": "Ba2AuGe3", "space_group": "Fmmm", "share_of_atoms": 0.257, "formation_energy_eV_per_atom": -0.731, "structure_is_from": "OQMD"}, {"formula": "BaAu5Al2", "space_group": "Pnma", "share_of_atoms": 0.186, "formation_energy_eV_per_atom": -0.625, "structure_is_by_analogy": true}, {"formula": "Ba4Au3Ge20", "space_group": "Pm-3n", "share_of_atoms": 0.096, "formation_energy_eV_per_atom": -0.365, "structure_is_from": "the Materials Project"}], "energy_above_that_mixture_meV_per_atom": 62}, "notes_on_the_results": {"notes": ["No lower state came from starting with parallel spins."]}, "run_times": {"relaxation_and_ground_state": ["The learned potential PET-MAD, first guess at the structure, which DFT may not use (10 atoms): 17 s on 4 vCPUs (AMD EPYC).", "Our DFT code, r²SCAN single point, 5 runs (10 atoms): from 11 s (144 k-points, light settings) to 19 s (384 k-points) on 4 vCPUs (AMD EPYC), summing to 79 s.", "Our DFT code, r²SCAN relaxation (10 atoms, 192 k-points, 5 steps): 9 s on 16 vCPUs (AMD EPYC).", "Our DFT code, r²SCAN single point with band energies (10 atoms, 196 k-points, bands at 121 k-points): 12 s on 16 vCPUs (AMD EPYC).", "Our DFT code, r²SCAN single point with density of states (10 atoms, 147 k-points, 1,176-point k-mesh for the density of states): 13 s on 16 vCPUs (AMD EPYC).", "Our DFT code, r²SCAN+SOC single point with density of states (10 atoms, 147 k-points, 1,176-point k-mesh for the density of states): 29 s on 16 vCPUs (AMD EPYC).", "Together these used 23 vCPU-minutes."]}}